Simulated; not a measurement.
{"formula": "Cr3NiN", "space_group": "P2_1/m", "property": "relaxed structure and formation energy", "method": {"name": "r²SCAN", "program": "dft", "known_error": "On magnetic metals in our tests, it missed measured formation enthalpies by 0.08 eV per atom and volumes by 2% on average. Its competing phases and elements may have used any of our builds. Put on one zero, their energies agreed within 0.13 meV per atom in nine of ten, but about one magnetic run in fifty ended in another state."}, "notes": ["A learned potential took the relaxation's first steps, and DFT finished it. No distortion of lower symmetry was looked for, except any that an order of spins or orbitals brings, so the crystal may be unstable against one.", "The hull is built from a list of measured and predicted phases of these elements, in the same method. Most of those were relaxed by a learned potential and then loosely by DFT, which in a few left the potential's cell as it was.", "In our tests the cohesive energies of 22 transition metals missed by 0.4 eV per atom on average, and a compound carries its elements' errors in proportion.", "The states at the Fermi level are averaged over about 0.1 eV.", "A label such as Cr1 counts that element's sites, in the structure's order.", "r²SCAN can give a metal moments that are too large, or that the real one lacks, and can choose the wrong order.", "r²SCAN puts the magnetic metals Cr, Fe and Co too low in energy beside many of their compounds, so this crystal's energy above the hull may be too high."], "caution": "Some of these results are doubtful; see the notes after them.", "structure": {"cell": {"a": 2.753, "b": 8.025, "c": 5.213, "beta": 104.25}, "sites": [["Cr", "2e", 0.0625, 0.25, 0.0514], ["Cr", "4f", 0.3934, 0.0343, 0.7192], ["Ni", "2e", 0.7835, 0.25, 0.4922], ["N", "2a", 0, 0, 0]], "relaxed_in": "r²SCAN", "before_relaxation": {"source": "a calculated one from the Alexandria database", "space_group": "Cmcm", "cell": {"a": 2.733, "b": 9.591, "c": 7.91}, "sites": [["Cr", "4c", 0, 0.0195, 0.25], ["Cr", "8f", 0, 0.3637, 0.0289], ["Ni", "4c", 0, 0.7475, 0.25], ["N", "4a", 0, 0, 0]]}}, "values": {"formation_energy_eV_per_atom": -0.186, "energy_above_hull_meV_per_atom": 159, "cohesive_energy_eV_per_atom": 4.17, "band_gap_eV": 0.0, "states_at_fermi_level_per_eV_per_atom": 0.56, "unenhanced_sommerfeld_coefficient_mJ_per_K2_per_mol_of_atoms": 1.33, "density_g_per_cm3": 6.8, "volume_Å3_per_atom": 11.16, "magnetic_order": "antiferromagnetic", "kind_of_order_is_decided_in_this_method": true, "net_moment_μB_per_formula_unit": 0.0, "dimensions_of_bonding": 3, "is_polar": false, "nearest_neighbours_Å": {"Cr–N": 1.95, "Cr–Ni": 2.49}, "neighbours": {"Cr1": "2 N at 2.03 Å (164° apart), 3 Ni (1 at 2.60, 1 at 2.64 and 1 at 2.83 Å) and 10 Cr at 2.75 to 2.99 Å", "Cr2": "2 N at 1.95 and 2.04 Å (87° apart), 3 Ni (1 at 2.49, 1 at 2.50 and 1 at 2.53 Å) and 9 Cr at 2.56 to 2.99 Å", "Ni": "9 Cr at 2.49 to 2.83 Å and 2 Ni at 2.75 Å", "N": "6 Cr (2 at 1.95, 2 at 2.03 and 2 at 2.04 Å) [NCr₆ octahedron, angles 85 to 95°]"}, "lowest_mixture_of_other_formulas": [{"formula": "CrN", "space_group": "Fm-3m", "share_of_atoms": 0.4, "formation_energy_eV_per_atom": -0.862, "structure_is_from": "the Materials Project"}, {"formula": "Cr", "share_of_atoms": 0.4}, {"formula": "Ni", "share_of_atoms": 0.2}], "energy_above_that_mixture_meV_per_atom": 159}, "notes_on_the_results": {"notes": ["The crystal's relaxation began in space group Cmcm with 10 atoms in the primitive cell, and didn't keep that symmetry.", "The formation energy is relative to antiferromagnetic bcc Cr, ferromagnetic fcc Ni and N₂ molecules.", "Another structure of this formula, one built by analogy in space group P-4m2, lies 26 meV per atom below the crystal. That structure has a formation energy of −0.212 eV per atom and 11.7 Å³ per atom, and is listed with 5 atoms in its primitive cell. On its own mesh of k-points, that structure's gap is zero in r²SCAN (a full calculation may find another magnetic order, and a gap that differs by about 1 eV).", "Against the structure on which the magnetic orders were first compared, the lowest one's relaxation strains the crystal by up to 3.2% and shifts atoms by up to 0.14 Å."]}, "run_times": {"relaxation_and_ground_state": ["The learned potential PET-OMat, first guess at the structure, which DFT may not use (10 atoms): 9 s on 4 vCPUs (AMD EPYC).", "r²SCAN single point (10 atoms, 96 k-points, spin-polarised): 7.4 min on 4 vCPUs (Intel Xeon).", "r²SCAN relaxation, 7 runs (spin-polarised): from 26 s (10 atoms, 432 k-points, 2 steps) to 2.2 min (20 atoms, 180 k-points, 9 steps) on 16 vCPUs, summing to 8.5 min.", "r²SCAN single point, 9 runs (10 atoms, 432 k-points, light settings): from 36 s to 94 s (spin-polarised) on 4 vCPUs (Intel Xeon), summing to 12 min.", "r²SCAN single point, 24 runs (spin-polarised): from 14 s (20 atoms, 216 k-points, light settings) to 65 s (20 atoms, 270 k-points, light settings) on 16 vCPUs (Intel Xeon), summing to 12 min.", "r²SCAN single point with band energies (20 atoms, 384 k-points, bands at 304 k-points, spin-polarised): 2.0 min on 16 vCPUs (Intel Xeon).", "Together these used 7.4 vCPU-hours."]}}